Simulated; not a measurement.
{"formula": "CaYCuSeS2", "space_group": "Cmcm", "property": "refractive index and optical absorption", "method": {"name": "r²SCAN by independent particles, moved to HSE06's gap, without excitons, local fields, phonons or spin–orbit coupling", "program": "dft", "known_error": "In our tests on 54 crystals with direct gaps over 1.2 eV, it missed the refractive index measured below the gap by 3% on average, while Abbe numbers were about a quarter too high, and absorption near the edge was often only half the measured."}, "notes": ["The onsets share the error of HSE06's gap. In our tests on 80 compounds of Cu or Ag, HSE06 missed the measured gap by 0.35 eV on average, and was usually too narrow.", "Coordinates of k are in the reciprocal axes of the conventional cell.", "The remaining notes are on the crystal's structure and ground state.", "r²SCAN puts Cu's and Ag's filled d levels too high, so such a compound's gap is typically 0.6 to 1.1 eV too narrow, and can close."], "structure": {"cell": {"a": 3.881, "b": 12.866, "c": 10.539}, "sites": [["Ca", "4c", 0, 0.2316, 0.25], ["Y", "4a", 0, 0, 0], ["Cu", "4c", 0, 0.5242, 0.25], ["Se", "4c", 0, 0.9058, 0.25], ["S", "8f", 0, 0.3651, 0.5788]], "relaxed_in": "r²SCAN", "starting_structure": "a calculated one from the Open Quantum Materials Database"}, "values": {"refractive_index_at_long_wavelengths": 2.48, "electronic_permittivity": 6.15, "refractive_index_at_589_nm": 2.65, "refractive_index_at_589_nm_by_polarisation": {"along a": 2.68, "along b": 2.61, "along c": 2.68}, "birefringence_at_long_wavelengths": 0.064, "birefringence_at_589_nm": 0.069, "abbe_number": null, "onset_of_direct_absorption_at_1_per_μm_eV": 2.73, "onset_above_band_gap_eV": 0.63, "onset_of_direct_absorption_at_10_per_μm_eV": 3.79, "direct_absorption_at_589_nm_per_μm": 0, "efficiency_of_an_ideal_solar_cell_0.5_μm_thick_by_direct_absorption_percent": 8.6}, "ground_state": {"method": "r²SCAN", "program": "dft", "energy_above_hull_meV_per_atom": 11, "magnetic_order": "none"}, "notes_on_the_results": {"notes": ["Every transition is moved up by 0.66 eV, which makes the least direct gap 2.17 eV, as in HSE06. The band gap in HSE06 is 2.10 eV, and without phonons nothing is absorbed between the two.", "The transition across r²SCAN's least direct gap, at the zone-boundary point k = (0, 1, 0), is forbidden or nearly so: its Kane energy 2|p|²/m is under 0.01 eV. The first transition at that point whose mean Kane energy is 1 eV or more lies 1.69 eV higher.", "Direct absorption that is under 1 per μm, but can still matter in a thick piece, begins at the least direct gap of 2.17 eV.", "Some polarisation reaches 1 per μm at 2.46 eV, and at 2.97 eV all of them do, a spread of 0.51 eV. By axis, it is first reached at 2.46 eV along a, 2.70 eV along b and 2.97 eV along c.", "Up to 9 eV, the mean ε₂, smoothed, has peaks of 11 at 4.3 eV and 7.9 at 7.7 eV.", "The mean index rises by 0.1567 from 656 to 486 nm, for an Abbe number of 10.6, which doesn't count, since the crystal absorbs at or near those wavelengths.", "Sunlight (AM1.5G) offers 12.5 mA/cm² above the band gap of 2.10 eV, of which a film 500 nm thick on a mirror, with no reflection at its front, absorbs 5.3 by direct transitions. With only the radiative loss of a perfect absorber with that gap, a film's efficiency would be 8.6%."]}, "run_times": {"this_property": ["HSE06 single point with band energies (12 atoms, 81 k-points, bands at 4 k-points): 43 s on 16 vCPUs (AMD EPYC).", "r²SCAN single point with independent-particle optics, 2 runs (12 atoms, 80 k-points): 24 s (1 k-point for the optics, 41 empty bands) and 7.5 min (70 empty bands) on 4 vCPUs (AMD EPYC).", "Together these used 43 vCPU-minutes."]}}